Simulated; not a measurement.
{"formula": "PdCu2Au2", "space_group": "Cmc2_1", "property": "Bader charges", "method": {"name": "r²SCAN, with Bader's analysis of the density", "program": "our DFT code", "known_error": "In our tests on over 100 crystals, our DFT code's and VASP's mean charges of an element differed by 0.01 e in the median, and by about 0.3 e at most, in perchlorates, where our DFT code's match a calculation with all the electrons."}, "notes": ["Sites are numbered by element in the order of the structure's list, and are given only where an element's atoms differ by 0.05 e or more.", "A Bader charge is not an oxidation state: in a salt it's usually smaller, and in an alloy it also counts how the atoms share the space.", "Our own script averages the atoms' charges, and gives any maximum of the density on a bond between two like atoms of a non-metal or metalloid to those atoms.", "Electrons between the atoms, as in an electride, count as an atom's unless the density has a maximum there.", "The values leave out spin–orbit coupling."], "values": {"mean_charges_e": {"Pd": -0.09, "Cu": 0.34, "Au": -0.29}, "charges_of_unlike_sites_e": {"Au1": -0.36, "Au2": -0.23}, "mean_basin_volumes_Å3": {"Pd": 15.7, "Cu": 11.3, "Au": 18.0}}, "structure": {"cell": {"a": 4.138, "b": 13.465, "c": 5.332}, "sites": [["Pd", "4a", 0, 0.1032, 0], ["Cu", "4a", 0, 0.1074, 0.4963], ["Cu", "4a", 0, 0.3135, 0.75], ["Au", "4a", 0, 0.2929, 0.2469], ["Au", "4a", 0, 0.5023, 0.7419]], "relaxed_in": "r²SCAN", "starting_structure": "a calculated one from the Alexandria database"}, "ground_state": {"method": "r²SCAN", "program": "our DFT code", "energy_above_hull_meV_per_atom": 64, "magnetic_order": "none"}, "run_times": {"this_property": ["Our DFT code, r²SCAN single point with Bader charges (10 atoms, 576 k-points): 69 s on 4 vCPUs (Intel Xeon)."]}}